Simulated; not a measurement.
{"material": "amorphous SiO₂/largely crystalline HfO₂ with an oxide layer of U, at 3.6×10¹⁴ cations/cm²", "family": "thinner and thicker dipole layers between amorphous silica and largely crystalline hafnia", "design": {"dopant": "U", "codopant": null, "share": 50, "cations": 4}, "added_cations_1e14_per_cm2": {"U": 3.63}, "method": "Learned potentials made this structure. NEP89 quenched the two films, and PET-MAD relaxed them, and then, with every mass set to 25 u, melted the middle of the stack at 5000 K, held it at 3200 K for 4.5 ps, cooled it to 1400 K in 9 ps and then to 100 K, and relaxed it. r²SCAN at 500 eV (PAW, Γ point, dipole correction) then relaxed it for up to 12 steps, towards 0.12 eV/Å. Atoms tagged 0 stayed where the potentials put them, and those tagged 2 moved as one body. The undoped stacks' and crystalline oxides' values were calculated beforehand in the DFT code, with the same PAW files. A threshold shift is the vacuum step of a blank, which is the same stack with a layer of HfO₂, less this stack's. The blank's layer has as many cations as this one. What HSE06 adds to the blank is taken from a blank with eight. No cell was tested for whether bonds still join the silica to the hafnia.", "check_against_measurements": "At this dose the method failed its check. With La, Al and Y, mean shifts from the blank were 0.165 V off, where predicting no shift gives 0.166, though the three came out in the measured order. From the stack with no layer, which wasn't the check's zero, they were 0.05 V off. The measured values were interpolated or scaled from other doses, and the other elements and quantities are unchecked at this one. No measured shift was compared for U.", "limits": "There is no silicon channel, gate metal or fixed charge, and the layer was put at the interface by hand. The potentials have no explicit long-range electrostatics. PET-MAD's energies favour large dipoles more than r²SCAN's do, so it probably exaggerates differences between layers. The slab's free faces can set its gap. The melt's height is fixed by an assumed volume for each oxide, which the added thickness mostly repeats.", "note": "This is one small glass. Its step scatters from glass to glass by 0.6 to 1.2 V, depending on the layer, so only the mean of many is a prediction. A state's shares are as the DFT code divides it among the atoms, and another division would give other shares.", "zero_of_the_shifts": "The blank only adds HfO₂ to HfO₂, which should shift nothing, yet its vacuum step lies 0.21 ± 0.05 V from that of the stack with no layer, for an unknown cause. So the zero of these shifts is unsure by about that much, and those from the blank were mostly more negative than the measured ones.", "threshold_shift_of_all_cells_V": {"mean": -0.295, "standard_error": 0.068, "cells": 122, "mean_from_the_stack_with_no_layer": -0.094}, "left_out_of_the_mean_because": "the gap was under 0.2 eV", "r2SCAN": {"vacuum_step_hafnia_less_silica_eV": -1.379, "slab_gap_eV": 0.06, "highest_filled_state_shares": {"O": 0.92, "Si": 0.06, "Hf": 0.0, "U": 0.02}, "lowest_empty_state_shares": {"O": 0.1, "Si": 0.0, "Hf": 0.0, "U": 0.9}, "threshold_shift_V": 0.392, "largest_force_left_eV_per_angstrom": 1.943, "dopants": {"U": {"effective_coordination_number": 4.17, "oxygen_bond_angstrom": 1.983, "share_of_its_oxygens_on_Si": 0.39, "share_of_its_oxygens_on_Hf": 0.5}}, "Si_O_Si_bridges": 41, "oxygens_on_one_Si": 13, "O_O_bonds": 0}, "structure_from_the_learned_potentials": {"cell_angstrom": [10.5, 10.5, 29.0], "elements": "O O Si O O O O O O Si Si O Si Si Si O O O Si O O O Si O O O Si Si O O Si O O O Si O Si O O Si O O O O O Si O Si O Si Si O O Si Si Si O O O O O Si O O O O Si Si O O O O Hf Hf O Hf O O Hf O Hf O O Hf Hf O Hf O Hf O O O O O O Hf O O O O O Hf O Hf O O Hf Hf O O Hf O O O O O O O O O Hf O O O O Hf O O Hf Hf Hf O O Hf O Hf Hf O O O O O Hf O O U O O U O O U O U O O O O O O", "tags": "1000010001111101010001000001111010010001110111011001110010010001001010101112121211112221212222111111221111212121222121221211221211112222222211221111111111111111", "positions_angstrom": [[5.576, 4.194, 10.362], [2.27, 1.735, 8.568], [4.449, 5.534, 6.37], [8.019, 7.15, 5.378], [8.524, 3.012, 6.602], [0.294, 4.961, 10.667], [5.318, 6.712, 5.629], [0.569, 9.319, 8.818], [6.514, 10.289, 7.868], [2.549, 0.714, 9.809], [10.247, 0.984, 11.327], [5.933, 8.968, 10.035], [6.123, 1.476, 14.09], [2.998, 8.138, 12.228], [6.81, 8.898, 8.685], [2.26, 1.617, 13.498], [5.598, 1.404, 6.005], [8.344, 8.922, 9.248], [6.651, 0.181, 6.27], [6.735, 7.722, 7.576], [9.37, 0.597, 8.021], [1.689, 5.548, 17.764], [8.494, 4.187, 7.715], [1.124, 5.967, 8.493], [9.398, 8.479, 7.069], [2.342, 7.92, 7.347], [1.857, 1.486, 6.98], [9.615, 3.869, 10.388], [3.505, 1.183, 11.026], [1.45, 7.81, 12.174], [1.866, 2.537, 14.825], [7.057, 4.287, 8.415], [8.404, 4.397, 14.169], [2.818, 5.676, 6.276], [5.484, 4.293, 8.76], [6.39, 8.243, 15.836], [4.62, 2.615, 6.503], [8.17, 0.663, 5.833], [8.886, 5.684, 7.299], [5.604, 7.816, 11.126], [1.132, 0.562, 10.612], [6.501, 6.573, 10.604], [1.88, 10.378, 6.748], [2.985, 4.582, 10.004], [10.072, 2.595, 11.254], [1.603, 5.15, 9.778], [4.791, 5.529, 7.966], [6.82, 4.526, 14.122], [6.07, 8.244, 12.643], [1.972, 9.331, 7.982], [1.638, 6.504, 7.027], [8.227, 4.506, 10.892], [8.668, 8.809, 14.336], [6.717, 5.043, 11.12], [9.27, 1.555, 6.698], [6.573, 7.714, 5.956], [8.856, 0.386, 10.722], [0.367, 1.914, 6.421], [4.869, 4.063, 5.77], [4.783, 1.157, 13.296], [4.868, 2.918, 8.104], [9.285, 6.987, 6.416], [3.149, 9.836, 8.974], [6.346, 5.056, 12.666], [9.59, 3.572, 8.743], [6.321, 9.27, 5.483], [3.381, 0.813, 12.626], [9.541, 9.507, 8.325], [3.286, 9.679, 12.655], [3.066, 2.214, 6.183], [4.625, 8.266, 18.525], [0.346, 6.641, 6.025], [4.985, 4.456, 19.469], [10.098, 1.651, 17.278], [6.588, 0.682, 20.004], [3.159, 0.722, 22.085], [7.212, 9.915, 17.721], [8.409, 9.814, 21.606], [8.464, 8.832, 16.34], [6.657, 7.409, 23.62], [1.152, 9.699, 19.438], [4.986, 5.75, 17.928], [8.189, 7.165, 17.626], [6.461, 7.155, 18.588], [10.158, 5.97, 22.096], [3.155, 4.596, 23.57], [8.412, 3.305, 23.193], [8.345, 2.568, 16.464], [4.91, 8.557, 23.19], [1.327, 0.36, 17.803], [1.41, 7.086, 21.804], [4.907, 1.84, 21.8], [4.909, 7.088, 21.802], [3.156, 9.846, 23.553], [4.77, 0.84, 17.958], [3.223, 6.85, 17.951], [3.345, 3.223, 19.243], [3.609, 7.366, 16.042], [1.595, 4.083, 14.445], [9.8, 8.675, 18.978], [10.157, 7.408, 23.619], [3.159, 5.969, 22.096], [1.677, 7.972, 18.576], [8.359, 10.038, 19.525], [6.774, 8.615, 19.876], [0.954, 2.817, 18.401], [6.658, 5.972, 22.093], [10.136, 4.348, 15.102], [10.162, 2.155, 23.613], [6.189, 3.056, 14.354], [8.409, 8.56, 23.191], [10.122, 0.259, 12.776], [8.414, 4.564, 21.613], [1.413, 1.84, 21.794], [1.404, 9.812, 21.606], [1.313, 9.442, 14.552], [6.661, 9.852, 23.562], [3.085, 0.22, 19.837], [4.914, 9.813, 21.607], [10.163, 4.598, 23.571], [2.86, 1.684, 18.009], [3.159, 2.152, 23.62], [10.308, 7.866, 16.226], [2.856, 2.202, 16.079], [4.904, 4.562, 21.614], [4.908, 3.305, 23.195], [7.298, 0.797, 13.145], [6.659, 4.599, 23.564], [1.513, 4.448, 19.432], [5.063, 9.963, 19.486], [10.316, 6.756, 18.026], [3.217, 5.736, 19.913], [8.407, 7.089, 21.802], [10.161, 0.721, 22.086], [6.659, 2.158, 23.616], [1.409, 8.556, 23.191], [6.659, 0.723, 22.088], [3.161, 7.406, 23.622], [10.158, 9.85, 23.561], [8.41, 1.84, 21.8], [9.433, 10.493, 16.518], [6.537, 5.763, 19.977], [1.411, 3.304, 23.192], [1.409, 4.56, 21.611], [10.368, 6.213, 14.006], [6.839, 1.604, 17.389], [8.536, 1.457, 18.625], [3.981, 7.655, 11.031], [8.273, 9.687, 12.396], [9.878, 5.174, 16.786], [3.585, 7.16, 13.459], [0.429, 7.968, 14.147], [6.09, 5.629, 15.063], [5.104, 7.475, 14.686], [10.429, 5.726, 19.801], [0.306, 2.31, 15.434], [6.112, 3.201, 18.354], [9.206, 8.21, 11.899], [6.205, 0.777, 15.536], [10.192, 0.441, 20.057]]}, "structure_after_r2SCAN": {"cell_angstrom": [10.5, 10.5, 29.0], "elements": "O O Si O O O O O O Si Si O Si Si Si O O O Si O O O Si O O O Si Si O O Si O O O Si O Si O O Si O O O O O Si O Si O Si Si O O Si Si Si O O O O O Si O O O O Si Si O O O O Hf Hf O Hf O O Hf O Hf O O Hf Hf O Hf O Hf O O O O O O Hf O O O O O Hf O Hf O O Hf Hf O O Hf O O O O O O O O O Hf O O O O Hf O O Hf Hf Hf O O Hf O Hf Hf O O O O O Hf O O U O O U O O U O U O O O O O O", "tags": "1000010001111101010001000001111010010001110111011001110010010001001010101112121211112221212222111111221111212121222121221211221211112222222211221111111111111111", "positions_angstrom": [[5.564, 4.217, 10.371], [2.27, 1.735, 8.568], [4.449, 5.534, 6.37], [8.019, 7.15, 5.378], [8.524, 3.012, 6.602], [0.104, 5.089, 10.651], [5.318, 6.712, 5.629], [0.569, 9.319, 8.818], [6.514, 10.289, 7.868], [2.668, 0.726, 9.778], [10.436, 1.01, 11.35], [5.989, 8.888, 10.062], [6.13, 0.899, 13.789], [3.106, 7.616, 11.869], [6.81, 8.898, 8.685], [2.514, 1.136, 13.373], [5.598, 1.404, 6.005], [8.343, 8.918, 9.262], [6.651, 0.181, 6.27], [6.735, 7.722, 7.576], [9.37, 0.597, 8.021], [2.002, 4.745, 17.506], [8.494, 4.187, 7.715], [1.124, 5.967, 8.493], [9.398, 8.479, 7.069], [2.342, 7.92, 7.347], [1.857, 1.486, 6.98], [9.66, 3.841, 10.364], [3.749, 1.037, 10.958], [1.757, 6.798, 11.406], [2.086, 1.972, 14.72], [7.057, 4.287, 8.415], [8.224, 3.61, 14.253], [2.818, 5.676, 6.276], [5.484, 4.293, 8.76], [6.685, 7.436, 15.458], [4.62, 2.615, 6.503], [8.17, 0.663, 5.833], [8.886, 5.684, 7.299], [5.835, 7.632, 11.055], [1.31, 0.577, 10.665], [6.831, 6.471, 10.541], [1.88, 10.378, 6.748], [2.824, 4.74, 10.269], [10.201, 2.595, 11.231], [1.545, 5.497, 10.01], [4.791, 5.529, 7.966], [6.699, 3.909, 13.921], [6.236, 7.972, 12.598], [1.972, 9.331, 7.982], [1.638, 6.504, 7.027], [8.201, 4.196, 10.935], [8.924, 8.15, 14.034], [6.814, 4.946, 11.067], [9.27, 1.555, 6.698], [6.573, 7.714, 5.956], [9.15, 0.228, 10.708], [0.367, 1.914, 6.421], [4.869, 4.063, 5.77], [4.887, 0.001, 13.214], [4.868, 2.918, 8.104], [9.285, 6.987, 6.416], [3.149, 9.836, 8.974], [6.505, 5.08, 12.674], [9.59, 3.572, 8.743], [6.321, 9.27, 5.483], [3.467, 0.273, 12.392], [9.541, 9.507, 8.325], [2.962, 9.246, 12.004], [3.066, 2.214, 6.183], [4.928, 7.447, 18.33], [0.346, 6.641, 6.025], [5.309, 3.668, 19.257], [10.512, 0.774, 17.152], [6.941, -0.136, 19.735], [3.516, -0.103, 21.845], [7.512, 9.193, 17.391], [8.766, 8.989, 21.366], [8.817, 8.025, 16.078], [7.015, 6.584, 23.379], [1.546, 8.898, 19.191], [5.281, 4.934, 17.7], [8.475, 6.376, 17.346], [6.764, 6.32, 18.328], [10.516, 5.145, 21.856], [3.512, 3.771, 23.33], [8.769, 2.48, 22.952], [8.793, 1.848, 16.259], [5.267, 7.732, 22.95], [1.755, -0.444, 17.549], [1.767, 6.261, 21.564], [5.264, 1.016, 21.559], [5.266, 6.263, 21.561], [3.514, 9.021, 23.313], [5.097, 0.055, 17.753], [3.539, 6.034, 17.712], [3.688, 2.44, 19.028], [3.983, 6.715, 15.816], [1.542, 3.465, 14.414], [10.106, 7.893, 18.57], [10.514, 6.583, 23.379], [3.516, 5.144, 21.856], [1.995, 7.166, 18.322], [8.71, 9.182, 19.282], [7.135, 7.816, 19.559], [1.306, 1.987, 18.266], [7.015, 5.147, 21.853], [10.02, 3.324, 15.08], [10.52, 1.33, 23.373], [5.847, 2.518, 13.484], [8.766, 7.735, 22.951], [10.249, 0.307, 12.808], [8.771, 3.739, 21.373], [1.77, 1.015, 21.554], [1.761, 8.987, 21.366], [1.181, 8.503, 13.732], [7.018, 9.027, 23.322], [3.422, -0.596, 19.618], [5.271, 8.988, 21.367], [10.521, 3.773, 23.33], [3.237, 0.94, 17.766], [3.516, 1.327, 23.379], [10.573, 6.958, 15.798], [3.17, 1.673, 15.913], [5.261, 3.737, 21.374], [5.265, 2.48, 22.954], [7.451, 0.305, 13.024], [7.016, 3.774, 23.324], [1.844, 3.663, 19.207], [5.384, 9.154, 19.252], [10.635, 5.946, 17.757], [3.546, 4.946, 19.665], [8.764, 6.264, 21.562], [10.518, -0.104, 21.846], [7.016, 1.333, 23.375], [1.766, 7.731, 22.95], [7.016, -0.102, 21.847], [3.518, 6.581, 23.382], [10.515, 9.025, 23.321], [8.767, 1.015, 21.559], [9.789, 9.666, 16.319], [6.878, 4.963, 19.728], [1.769, 2.48, 22.952], [1.766, 3.736, 21.371], [10.174, 5.26, 13.645], [7.216, 0.824, 17.244], [8.885, 0.644, 18.431], [4.307, 7.211, 10.891], [8.712, 9.414, 12.298], [10.087, 4.331, 16.654], [3.552, 6.973, 13.308], [0.416, 6.92, 13.594], [5.894, 4.809, 15.018], [5.314, 6.718, 14.353], [10.765, 4.953, 19.541], [0.624, 1.464, 15.354], [6.457, 2.44, 18.125], [9.881, 8.1, 11.714], [6.379, 0.565, 15.363], [10.556, -0.415, 19.783]]}, "run_times": ["melt and quench of 2 cells with the learned potential PET-MAD, 64 runs (160 atoms): 1,976 to 4,891 s each on 4 vCPUs (AMD EPYC, Intel Xeon).", "r²SCAN relaxation, 128 runs (160 atoms): 357 to 4,882 s each on 16 vCPUs (AMD EPYC, Intel Xeon).", "HSE06 single point, 4 runs (160 atoms): 571 to 777 s each on 16 vCPUs (AMD EPYC)."]}